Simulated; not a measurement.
{"formula": "MgZrPd2Zn2", "space_group": "P-3m1", "property": "plasma frequency and Fermi velocity", "method": {"name": "r²SCAN", "program": "The DFT code and BoltzTraP2 26.3.1", "known_error": "In our tests on 28 metals, its plasma frequencies missed the measured ones by 13% in the median and were mostly too high, most of all in the magnets Fe and FeSn, at 1.7 and 2.6 times the measured."}, "notes": ["BoltzTraP2 interpolated the bands from 606 irreducible k-points. The sums over the Fermi surface are at 300 K, without spin–orbit coupling. The plasma frequency is Drude's, unscreened. All electrons are taken to have one mean free path λ, which isn't calculated. Correlations that make electrons heavier are left out."], "values": {"plasma_frequency_eV": 5.03, "rms_fermi_velocity_1e5_m_per_s": 4.98, "resistivity_times_mean_free_path_1e-16_ohm_m2": 10.5, "lowest_plasma_frequency_eV": 4.37, "highest_plasma_frequency_eV": 5.34, "resistivity_times_mean_free_path_along_best_axis_1e-16_ohm_m2": 9.76, "resistivity_times_mean_free_path_along_worst_axis_1e-16_ohm_m2": 12.4}, "structure": {"cell": {"a": 4.376, "c": 5.994}, "sites": [["Mg", "1a", 0, 0, 0], ["Zr", "1b", 0, 0, 0.5], ["Pd", "2d", "1/3", "2/3", 0.2368], ["Zn", "2d", "1/3", "2/3", 0.7608]], "relaxed_in": "r²SCAN", "starting_structure": "a calculated one from the Alexandria database"}, "ground_state": {"method": "r²SCAN", "program": "dft", "energy_above_hull_meV_per_atom": 97, "magnetic_order": "none"}, "notes_on_the_results": {"notes": ["The plasma frequency is 5.34 eV in the ab plane and 4.37 along c, with a root mean square of 5.03. On their own k-mesh, these sums have 0.65 states per eV and atom at the Fermi level.", "The resistivity times λ is 9.76 × 10⁻¹⁶ Ω m² in the ab plane and 12.4 along c, with a harmonic mean of 10.5."]}, "run_times": {"this_property": ["r²SCAN single point with band energies, 4 runs (6 atoms, 486 k-points): from 14 s (bands at 98 k-points) to 25 s (bands at 231 k-points) on 4 vCPUs, summing to 74 s.", "r²SCAN single point with band energies (6 atoms, 486 k-points, bands at 606 k-points): 8 s on 16 vCPUs (AMD EPYC).", "BoltzTraP2, band interpolation and Boltzmann transport, 3 runs (6 atoms, 6 bands): from 10 s (98 irreducible k-points) to 10 s (606 irreducible k-points) on 4 vCPUs (AMD EPYC), summing to 30 s.", "Together these used 9.1 vCPU-minutes."]}}